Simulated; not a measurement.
{"formula": "BaSr2RhO5", "space_group": "Immm", "property": "shifts of the vibrations at Γ with pressure", "method": {"name": "harmonic modes at Γ, from force constants by displacements in r²SCAN, in cells with 1% less and more volume, with the shape and atoms relaxed, in the same magnetic order", "program": "The DFT code, with our own scripts for the modes and their slopes", "known_error": "We haven't tested a magnet's slopes against measurement, but in 14 insulators without moments, half of 62 measured slopes, all under 10 cm⁻¹ per GPa, were met within 0.4."}, "notes": ["A Grüneisen parameter is −d ln ν/d ln V, and a slope is that times the frequency over the bulk modulus, both at zero pressure and 0 K.", "In our tests, two codes' Grüneisen parameters differed by up to 0.15 for lines above 170 cm⁻¹, and mostly by up to 0.4 for those from 90 to 150, and none under 90 was compared. For a line near 90 cm⁻¹ that pressure softens fast, they were −5.9 and −4.4.", "Polar modes are taken at their transverse frequencies.", "The magnetic order lowers the symmetry, and so splits some lines. Their means are given.", "The remaining notes are on the crystal's structure and ground state.", "r²SCAN can choose the wrong magnetic order, or give one to a crystal that really has none."], "caution": "The crystal's structure or ground state is in some doubt; see the notes after the results.", "values": {"highest_mode_slope_cm-1_per_GPa": 13.7, "highest_mode_gruneisen_parameter": 2.41, "least_gruneisen_parameter_of_modes_from_50_cm-1": 0.7, "modes": [{"frequency_cm-1": 56, "symmetry": "B3u", "allowed_in": "infrared", "gruneisen_parameter": 6.9, "slope_cm-1_per_GPa": 3.2, "kinetic_energy_and_motion": "Ba 72%, Sr 15%"}, {"frequency_cm-1": 104, "symmetry": "B2u", "allowed_in": "infrared", "gruneisen_parameter": 3.3, "slope_cm-1_per_GPa": 2.9, "kinetic_energy_and_motion": "Ba 66%, Sr 28%"}, {"frequency_cm-1": 109, "symmetry": "B1u", "allowed_in": "infrared", "gruneisen_parameter": 1.7, "slope_cm-1_per_GPa": 1.6, "kinetic_energy_and_motion": "Ba 70%, Rh 18%"}, {"frequency_cm-1": 133, "symmetry": "B2g", "allowed_in": "Raman", "gruneisen_parameter": 0.7, "slope_cm-1_per_GPa": 0.8, "kinetic_energy_and_motion": "Sr 96%"}, {"frequency_cm-1": 149, "symmetry": "B2u", "allowed_in": "infrared", "gruneisen_parameter": 2.7, "slope_cm-1_per_GPa": 3.5, "kinetic_energy_and_motion": "Rh 38%, Sr 35%, O 23%"}, {"frequency_cm-1": 159, "symmetry": "B3u", "allowed_in": "infrared", "gruneisen_parameter": 1.4, "slope_cm-1_per_GPa": 1.8, "kinetic_energy_and_motion": "Sr 48%, Rh 39%"}, {"frequency_cm-1": 175, "symmetry": "Ag", "allowed_in": "Raman", "gruneisen_parameter": 1.88, "slope_cm-1_per_GPa": 2.8, "kinetic_energy_and_motion": "Sr 99%"}, {"frequency_cm-1": 180, "symmetry": "B3g", "allowed_in": "Raman", "gruneisen_parameter": 1.35, "slope_cm-1_per_GPa": 2.1, "kinetic_energy_and_motion": "O 72%, Sr 28%"}, {"frequency_cm-1": 207, "symmetry": "B3g", "allowed_in": "Raman", "gruneisen_parameter": 2.0, "slope_cm-1_per_GPa": 3.5, "kinetic_energy_and_motion": "Sr 72%, O 28%"}, {"frequency_cm-1": 220, "symmetry": "B2u", "allowed_in": "infrared", "gruneisen_parameter": 1.35, "slope_cm-1_per_GPa": 2.5, "kinetic_energy_and_motion": "O 94%"}, {"frequency_cm-1": 239, "symmetry": "B1u", "allowed_in": "infrared", "gruneisen_parameter": 1.86, "slope_cm-1_per_GPa": 3.8, "kinetic_energy_and_motion": "Sr 58%, Rh 27%"}, {"frequency_cm-1": 280, "symmetry": "B2g", "allowed_in": "Raman", "gruneisen_parameter": 1.41, "slope_cm-1_per_GPa": 3.4, "kinetic_energy_and_motion": "O 96%"}, {"frequency_cm-1": 283, "symmetry": "B1g", "allowed_in": "Raman", "gruneisen_parameter": 1.29, "slope_cm-1_per_GPa": 3.1, "kinetic_energy_and_motion": "O 100%"}, {"frequency_cm-1": 292, "symmetry": "Au", "allowed_in": "neither Raman nor infrared", "gruneisen_parameter": 1.28, "slope_cm-1_per_GPa": 3.2, "kinetic_energy_and_motion": "O 100%"}, {"frequency_cm-1": 305, "symmetry": "B2u", "allowed_in": "infrared", "gruneisen_parameter": 0.73, "slope_cm-1_per_GPa": 1.9, "kinetic_energy_and_motion": "O 80%, Rh 19%"}, {"frequency_cm-1": 343, "symmetry": "B3u", "allowed_in": "infrared", "gruneisen_parameter": 0.92, "slope_cm-1_per_GPa": 2.7, "kinetic_energy_and_motion": "O 78%, Rh 20%"}, {"frequency_cm-1": 355, "symmetry": "B1u", "allowed_in": "infrared", "gruneisen_parameter": 1.16, "slope_cm-1_per_GPa": 3.5, "kinetic_energy_and_motion": "O 98%"}, {"frequency_cm-1": 379, "symmetry": "B1u", "allowed_in": "infrared", "gruneisen_parameter": 1.1, "slope_cm-1_per_GPa": 3.5, "kinetic_energy_and_motion": "O 70%, Rh 29%"}, {"frequency_cm-1": 391, "symmetry": "Ag", "allowed_in": "Raman", "gruneisen_parameter": 0.94, "slope_cm-1_per_GPa": 3.1, "kinetic_energy_and_motion": "O 99%"}, {"frequency_cm-1": 446, "symmetry": "B2u", "allowed_in": "infrared", "gruneisen_parameter": 2.12, "slope_cm-1_per_GPa": 8.1, "kinetic_energy_and_motion": "O 81%, Rh 17%; stretches Rh–O"}, {"frequency_cm-1": 488, "symmetry": "B1u", "allowed_in": "infrared", "gruneisen_parameter": 1.71, "slope_cm-1_per_GPa": 7.1, "kinetic_energy_and_motion": "O 96%; stretches Rh–O"}, {"frequency_cm-1": 504, "symmetry": "B3g", "allowed_in": "Raman", "gruneisen_parameter": 1.7, "slope_cm-1_per_GPa": 7.3, "kinetic_energy_and_motion": "O 100%; stretches Rh–O"}, {"frequency_cm-1": 554, "symmetry": "Ag", "allowed_in": "Raman", "gruneisen_parameter": 1.45, "slope_cm-1_per_GPa": 6.9, "kinetic_energy_and_motion": "O 100%; stretches Rh–O"}, {"frequency_cm-1": 670, "symmetry": "B3u", "allowed_in": "infrared", "gruneisen_parameter": 2.41, "slope_cm-1_per_GPa": 13.7, "kinetic_energy_and_motion": "O 87%; stretches Rh–O"}], "bulk_modulus_GPa": 117, "percent_change_of_axes_for_1_percent_of_volume": {"a": 0.28, "b": 0.4, "c": 0.32}}, "structure": {"cell": {"a": 3.821, "b": 6, "c": 11.838}, "sites": [["Ba", "2a", 0, 0, 0], ["Sr", "4j", 0.5, 0, 0.2867], ["Rh", "2c", 0.5, 0.5, 0], ["O", "2d", 0.5, 0, 0.5], ["O", "8l", 0, 0.2356, 0.3728]], "relaxed_in": "r²SCAN", "starting_structure": "a calculated one, made by putting other elements into a structure from the Materials Project or the Crystallography Open Database and relaxing it with the learned potential PET-OMat"}, "ground_state": {"method": "r²SCAN", "program": "dft", "energy_above_hull_meV_per_atom": 0, "magnetic_order": "antiferromagnetic"}, "notes_on_the_results": {"notes": ["A separate calculation of its harmonic spectrum, by frozen waves, found no imaginary mode at its own wavevectors.", "The remaining notes are on the crystal's structure and ground state.", "In its magnetic order, a distortion shifts atoms by up to 0.02 Å, which is averaged out in the structure that is given.", "Without a U, the gap in r²SCAN of a compound with moments on an open d shell can be several times too narrow.", "The ground state leaves out spin–orbit coupling, which is strong on Rh, and can change or remove the moments, and with them the order and any gap."]}, "run_times": {"this_property": ["r²SCAN relaxation in a fixed cell, 7 runs (36 atoms, 100 k-points, spin-polarised): from 35 s (1 step) to 74 s (4 steps) on 16 vCPUs (AMD EPYC), summing to 7.2 min.", "r²SCAN finite-difference Γ-point phonons with their ground state, 3 runs (36 atoms, 100 k-points, spin-polarised): 53 min to 2.8 h each on 16 vCPUs (Intel Xeon), summing to 4.8 h.", "Together these used 79 vCPU-hours."]}}